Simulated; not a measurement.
{"formula": "KPr(SeO4)2", "space_group": "P2_1/c", "property": "effective masses", "method": {"name": "r²SCAN without spin–orbit coupling or phonons, as the bare bands' conductivity masses, averaged over each edge's carriers at 300 K", "program": "Our DFT code and BoltzTraP2 26.3.1"}, "notes": ["A carrier's mass is the harmonic mean over directions.", "The distance to the next band is the least at one k-point, among the states within 0.1 eV of the edge.", "A density-of-states mass gives the effective density of states at 300 K, and can lie under the conductivity mass where a band isn't parabolic.", "Real 4f levels, which are left out, can lie within the gap, and then take the place of a band edge.", "The remaining notes are on the crystal's structure and ground state.", "Pr is calculated as trivalent, with its 4f electrons held in the core, so their moment and levels are left out. Its PAW file is pslibrary's, regenerated with an added f projector that was set by agreement with VASP.", "Pr's filled 4f level can really lie above the anions' bands, and narrow the gap greatly.", "The gap in r²SCAN is usually too narrow, unless a real 4f level lies inside it."], "caution": "Some of these results are doubtful; see the notes after them.", "values": {"electron_mass_mₑ": 0.67, "electron_masses_by_direction_mₑ": {"at 10° from c": 0.61, "along b": 0.63, "at 10° from the normal to the bc plane": 0.79}, "electron_density_of_states_mass_mₑ": 0.65, "effective_density_of_conduction_states_at_300_K_per_cm3": 1.3e+19, "conduction_bottom_at": "Γ", "distance_to_the_next_conduction_band_eV": 0.67, "hole_mass_mₑ": 13, "hole_masses_by_direction_mₑ": {"at 6° from c": 6.5, "along b": 22, "at 6° from the normal to the bc plane": 29}, "hole_density_of_states_mass_mₑ": 8.9, "effective_density_of_valence_states_at_300_K_per_cm3": 6.7e+20, "valence_top_at": "Γ", "distance_to_the_next_valence_band_eV": 0.0}, "structure": {"cell": {"a": 8.755, "b": 7.396, "c": 11.131, "beta": 91.66}, "sites": [["K", "4e", 0.066, 0.1439, 0.3414], ["Pr", "4e", 0.4421, 0.6662, 0.652], ["Se", "4e", 0.2162, 0.6581, 0.4102], ["Se", "4e", 0.3075, 0.1636, 0.6078], ["O", "4e", 0.0871, 0.5166, 0.3646], ["O", "4e", 0.1238, 0.1465, 0.6027], ["O", "4e", 0.1916, 0.7463, 0.0423], ["O", "4e", 0.2468, 0.6839, 0.8088], ["O", "4e", 0.3608, 0.1601, 0.1937], ["O", "4e", 0.3813, 0.5521, 0.443], ["O", "4e", 0.3749, 0.168, 0.4721], ["O", "4e", 0.3969, 0.5001, 0.1859]], "relaxed_in": "r²SCAN", "starting_structure": "a measured one from the Crystallography Open Database"}, "ground_state": {"method": "r²SCAN", "program": "our DFT code", "energy_above_hull_meV_per_atom": 0, "magnetic_order_without_4f_moments": "none"}, "notes_on_the_results": {"on_the_method": {"known_error": "We have no test on bands as narrow as its holes', whose masses depend strongly on the functional, and whose real carriers often hop as small polarons."}}, "run_times": {"this_property": ["Our DFT code, r²SCAN single point with band energies, 5 runs (48 atoms, 18 k-points): from 18 s (bands at 26 k-points) to 2.6 min (bands at 320 k-points) on 16 vCPUs (AMD EPYC), summing to 7.0 min.", "BoltzTraP2, band interpolation and Boltzmann transport (48 atoms, 18 bands, 347 irreducible k-points): 5 s on 4 vCPUs (AMD EPYC).", "Together these used 1.9 vCPU-hours."]}}